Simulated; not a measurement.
{"title": "Dissociative adsorption, on bare Au(111): SiH₂Cl₂ dissociates at its bond to Cl", "sort": "dissociative adsorption", "process": "Steps of this sort occur in chemical vapour and atomic layer deposition. These molecules and this surface are one of many combinations that were calculated for comparison, and need not be a working process.", "equation": "SiH₂Cl₂ → SiH₂Cl* + Cl*", "notation": "A star marks what is bound to the surface.", "surface": "bare Au(111)", "molecules": ["SiH₂Cl₂, dichlorosilane (DCS)"], "series": [{"series": "on several surfaces: SiH₂Cl₂ dissociates at its bond to Cl", "what_changes": "the surface", "here": "bare Au(111)"}], "method": {"slab": "The slab was cut from the bulk crystal, with 4 atomic layers. The lowest 2 are held at the bulk's places. The cell has r²SCAN+rVV10's own lattice constants. The slab lacks the real face's herringbone reconstruction. For this record DFT relaxed all but the 32 held atoms of the slab's 64 (Au₆₄), in a periodic cell of 11.60 by 11.60 Å at 120° (1.16 nm²) that is 25 Å high.", "dft": "Plane-wave PAW DFT in our DFT code, with a cutoff of 510 eV (around which the plane waves fade out), a 4×4 mesh of k-points shifted from Γ by 0.5 and 0.5 of a step, Gaussian smearing of 0.2 eV and a dipole correction. Each gas is one molecule in a box, at the same cutoff. Structures were converged on r²SCAN+rVV10's own forces, to 0.03 eV/Å unless a doubt says otherwise, by our optimiser, in which a learned potential only chooses the next point. Each energy is then a single point with a search for lower electronic states, magnetic ones included. The values in rev-vdW-DF2 and RPBE are such single points on r²SCAN+rVV10's structures, and not those methods' own minima or saddles. RPBE has no dispersion term, so can put a state that dispersion binds, as it does a large adsorbed molecule, far too high.", "search": "Paths were searched with the potential PET-MAD (PET-MAD-S 1.6, learned from r²SCAN without spin), with D3(BJ) added. From 6 choices of reacting atoms it relaxed 224 poses with the bonds half made, tried to climb from 38 of them to saddles, and drove the bonds from 52 other starts, and found 8 paths, repeats included. The choices were of these sorts: over one Au atom; with the molecule's Si brought to an Au atom bonded to nine Au, and its Cl to an Au atom bonded to nine Au; with only the ligand brought to an Au atom bonded to nine Au. A second learned potential made 112 further searches for saddles and relaxed 200 poses of the adsorbed gas. 2 of the lowest paths were then tried in DFT. The record gives one that runs downhill from the gas if there is one, and otherwise the lowest, preferring those without side reactions. Each saddle has a negative curvature in DFT, and was followed down on both sides. A lower path, or another reaction altogether, may exist. Any barrier between the gas and the path's start wasn't searched for in DFT.", "zero_point_terms": "They are harmonic, from the vibrations of 7 atoms at and around the reacting bonds, with all the others held. Each is for r²SCAN+rVV10's own states, and needn't suit a method whose value is between others.", "warnings": "The optimiser's points go through the program's interface for dynamics, which can warn of a trajectory's energy whenever the search jumps to an unrelated structure. A real change of electronic state at a given structure shows against its single point, and is then listed as a doubt."}, "known_errors": ["This sort of step missed our check against measurements. Against 10 barriers from the gas to the dissociation of H₂, CH₄ and NH₃ on elemental metals, derived from experiments, r²SCAN+rVV10 was off by 0.34 eV on average (55% of their mean size), and too low in 9. Of 24 differences over 0.3 eV between those cases, r²SCAN+rVV10 had the right sign in 24, and was off by 0.26 eV (35%) on average. Most of the references are for a rigid face, where ours relaxes. That of H₂ on Ru is on the way in from the gas, where ours is a later saddle. No precursor was checked.", "In 97 random steps of this kind, searched with one potential, a second search with twice the tries found a path more than 0.1 eV lower, or one with no barrier, in 16, where barriers averaged 0.9 eV. Three slower ones hadn't ended, and neither search can find a mechanism that wasn't among its routes.", "On our structures, mostly of non-metals, VASP's single points repeated 133 of r²SCAN+rVV10's barriers to 0.008 eV on average (1% of their mean size), and 159 reaction energies to 0.012 eV (1%). A finer k-mesh moved such values by under 0.01 eV on average (under 1%), and by 0.17 eV at most.", "Energies are electronic ones, extrapolated to no smearing, with no zero-point, thermal or entropy terms and no spin–orbit coupling. They hold for this slab and coverage, and the slab's size wasn't varied for this case."], "doubts": ["Some of these results are doubtful; see the notes after them."], "reacting_bonds": {"site_and_mechanism": "with the molecule's Si brought to an Au atom bonded to nine Au, and its Cl to an Au atom bonded to nine Au", "bonds_to_break": ["Si65–Cl68"], "pairs_that_the_search_drew_together": ["Si65–Au64", "Cl68–Au63"]}, "outcome": "One saddle was found on the path.", "values": [{"quantity": "barrier", "definition": "The energy of the saddle less that of the adsorbed complex. The path itself starts 0.06 eV above the latter, and no barrier between those two was calculated.", "eV": {"r²SCAN+rVV10": 1.11, "rev-vdW-DF2": 1.22, "RPBE": 1.63}, "agreement": "The slab's 2 methods with dispersion span 0.11 eV, or 10% of r²SCAN+rVV10's value.", "zero_point_term_to_add_eV": {"r²SCAN+rVV10": -0.08}}, {"quantity": "saddle's energy from the gas", "definition": "The energy of the saddle less that of the reactants apart. It's negative where the saddle lies below the gas's level.", "eV": {"r²SCAN+rVV10": 0.6, "rev-vdW-DF2": 0.85, "RPBE": 1.99}, "agreement": "The slab's 2 methods with dispersion agree on the sign, and span 0.25 eV, or 42% of r²SCAN+rVV10's value. RPBE, without dispersion, has the same sign as r²SCAN+rVV10.", "zero_point_term_to_add_eV": {"r²SCAN+rVV10": -0.08}}, {"quantity": "reverse barrier", "definition": "The energy of the saddle less that of the path's end.", "eV": {"r²SCAN+rVV10": 0.76, "rev-vdW-DF2": 0.73, "RPBE": 0.77}, "agreement": "The slab's 2 methods with dispersion span 0.03 eV, or 4% of r²SCAN+rVV10's value.", "zero_point_term_to_add_eV": {"r²SCAN+rVV10": -0.06}}, {"quantity": "largest rise", "definition": "Each method's own largest rise from one state to a later one, between the reactants and the products, among the states that it calculated. In r²SCAN+rVV10 it's from the adsorbed complex to the saddle.", "eV": {"r²SCAN+rVV10": 1.11, "rev-vdW-DF2": 1.22, "RPBE": 1.99}, "agreement": "The slab's 2 methods with dispersion span 0.11 eV, or 10% of r²SCAN+rVV10's value.", "zero_point_term_to_add_eV": {"r²SCAN+rVV10": -0.08}}, {"quantity": "adsorption energy", "definition": "The energy of the adsorbed complex less that of the reactants apart. It's negative where the gas binds, before it reacts. Only places near the reacting sites were searched.", "eV": {"r²SCAN+rVV10": -0.52, "rev-vdW-DF2": -0.37, "RPBE": 0.35}, "agreement": "The slab's 2 methods with dispersion agree on the sign, and span 0.15 eV, or 29% of r²SCAN+rVV10's value. RPBE, without dispersion, has the opposite sign to r²SCAN+rVV10.", "zero_point_term_to_add_eV": {"r²SCAN+rVV10": 0.0}}, {"quantity": "reaction energy", "definition": "The energy of the path's end less that of the reactants apart. It's negative where the step releases energy. The product is the minimum in which this path ends, and may not be the lowest.", "eV": {"r²SCAN+rVV10": -0.17, "rev-vdW-DF2": 0.12, "RPBE": 1.22}, "agreement": "The slab's 2 methods with dispersion disagree on the sign, and span 0.29 eV, or 171% of r²SCAN+rVV10's value. RPBE, without dispersion, has the opposite sign to r²SCAN+rVV10.", "zero_point_term_to_add_eV": {"r²SCAN+rVV10": -0.02}}], "rate_constants": {"about": "log₁₀ of rates in s⁻¹ over one saddle at one site, by harmonic transition-state theory. Each takes its method's energies, and r²SCAN+rVV10's quantum vibrations of the atoms that the zero-point terms cover, with those under 50 cm⁻¹ raised to that. The spread is that of the methods with dispersion. It isn't the whole error, since tunnelling, other paths, anharmonic motion and the other atoms' entropy are left out. None is given where a barrier is too low for the theory, or from a molecule that the method binds by under 3kT. They haven't been checked against measurements, and aren't rates of growth or etching.", "tables": [{"of": "From the gas over the saddle. It's for a free site and an ideal gas at 1 Torr, and holds while adsorbed molecules mostly desorb again. None is given where they would mostly fill the site.", "rates": [{"celsius": 100, "log10_per_second": {"r²SCAN+rVV10": -6.5, "rev-vdW-DF2": -10.0, "RPBE": -25.3}, "spread_in_decades": 3.5}, {"celsius": 200, "log10_per_second": {"r²SCAN+rVV10": -4.9, "rev-vdW-DF2": -7.6, "RPBE": -19.7}, "spread_in_decades": 2.7}, {"celsius": 300, "log10_per_second": {"r²SCAN+rVV10": -3.8, "rev-vdW-DF2": -6.0, "RPBE": -16.0}, "spread_in_decades": 2.2}, {"celsius": 400, "log10_per_second": {"r²SCAN+rVV10": -3.0, "rev-vdW-DF2": -4.9, "RPBE": -13.4}, "spread_in_decades": 1.9}]}, {"of": "From the adsorbed complex over the saddle. The molecule can desorb instead, so this doesn't rank gases by how readily they react.", "rates": [{"celsius": 100, "log10_per_second": {"r²SCAN+rVV10": -2.1, "rev-vdW-DF2": -3.6, "RPBE": null}, "spread_in_decades": 1.5}, {"celsius": 200, "log10_per_second": {"r²SCAN+rVV10": 0.8, "rev-vdW-DF2": -0.4, "RPBE": null}, "spread_in_decades": 1.2}, {"celsius": 300, "log10_per_second": {"r²SCAN+rVV10": 2.7, "rev-vdW-DF2": 1.8, "RPBE": null}, "spread_in_decades": 0.9}, {"celsius": 400, "log10_per_second": {"r²SCAN+rVV10": 4.1, "rev-vdW-DF2": 3.3, "RPBE": null}, "spread_in_decades": 0.8}]}, {"of": "Backwards from the path's end over the saddle.", "rates": [{"celsius": 100, "log10_per_second": {"r²SCAN+rVV10": 2.5, "rev-vdW-DF2": 3.0, "RPBE": 2.4}, "spread_in_decades": 0.5}, {"celsius": 200, "log10_per_second": {"r²SCAN+rVV10": 4.5, "rev-vdW-DF2": 4.8, "RPBE": 4.4}, "spread_in_decades": 0.3}, {"celsius": 300, "log10_per_second": {"r²SCAN+rVV10": 5.7, "rev-vdW-DF2": 6.1, "RPBE": 5.7}, "spread_in_decades": 0.4}, {"celsius": 400, "log10_per_second": {"r²SCAN+rVV10": 6.7, "rev-vdW-DF2": 6.9, "RPBE": 6.6}, "spread_in_decades": 0.2}]}]}, "notes": ["A separate search over sites and conformers found no product of this equation alone that lies more than 0.05 eV below this path's."], "states": {"about": "All of these are r²SCAN+rVV10's, unless a key names another method. An atom's number is its place in the cell, and a bonded neighbour is any atom within about 1.3 times the sum of the covalent radii, which at a saddle can be a mere contact. Energies count from the surface before the step, with any arriving gas far away. An imaginary wavenumber is from DFT's curvature along a direction that the optimiser's model gave, so its size is a lower limit. Stiff vibrations are the harmonic ones above 1300 cm⁻¹, of the atoms around the reacting bonds alone. Where a molecule has no bound empty level, its LUMO is a state of its box. A d band's centre is taken from 10 eV below the Fermi level to 5 eV above. The dipole is the whole cell's, and is positive where its positive end is on top.", "in_order": [{"state": "the surface before the step", "is": "a minimum", "bonded_neighbours_Å": {"Au63": "9 Au at 2.90 to 2.92", "Au64": "9 Au at 2.90 to 2.92"}, "bader_charges_e": {"Au63": -0.03, "Au64": -0.03}, "work_function_eV": 5.26, "d_band_centres_from_the_fermi_level_eV": {"Au63": -3.68, "Au64": -3.67}, "dipole_e_Å": -0.01}, {"state": "the arriving gas", "is": "a molecule of SiH₂Cl₂", "lengths_Å": {"Si65–Cl68": 2.04}, "stiff_vibrations_per_cm": [2266, 2280], "bonded_neighbours_Å": {"Si65": "H67 1.47, H66 1.47, Cl68 2.04, Cl69 2.04", "Cl68": "Si65 2.04"}, "bader_charges_e": {"Si65": 2.91, "Cl68": -0.78}, "homo_lumo_gap_eV": {"r²SCAN+rVV10": 7.38}}, {"state": "the adsorbed complex", "is": "a minimum off the path, the lowest that was found with the gas whole, which may lie at another site", "energy_eV": -0.52, "lengths_Å": {"Si65–Cl68": 2.05, "H67–Au49": 2.54, "Cl68–Au61": 3.27}, "stiff_vibrations_per_cm": [2168, 2273], "bonded_neighbours_Å": {"Au49": "9 Au at 2.89 to 2.92", "Au61": "9 Au at 2.90 to 2.92", "Si65": "H66 1.47, H67 1.48, Cl68 2.05, Cl69 2.05", "H67": "Si65 1.48", "Cl68": "Si65 2.05"}, "bader_charges_e": {"Au49": -0.04, "Au61": -0.01, "Si65": 2.88, "H67": -0.66, "Cl68": -0.77, "sum over the atoms from the gas": 0.01}, "work_function_eV": 4.87, "dipole_e_Å": 0.25}, {"state": "the path's start", "is": "a minimum", "energy_eV": -0.46, "lengths_Å": {"Si65–Cl68": 2.04, "Si65–Au64": 3.62, "Cl68–Au63": 5.71}}, {"state": "the saddle", "is": "a saddle", "energy_eV": 0.6, "lengths_Å": {"Si65–Cl68": 2.71, "Si65–Au64": 2.57, "Cl68–Au63": 2.5}, "imaginary_wavenumber_per_cm": 199, "stiff_vibrations_per_cm": [1455, 1525], "bonded_neighbours_Å": {"Au63": "Cl68 2.50, 9 Au at 2.86 to 3.06", "Au64": "H66 1.82, Si65 2.57, 8 Au at 2.78 to 3.06", "Si65": "H67 1.60, H66 1.60, Cl69 2.04, Cl68 2.71, Au49 2.48, Au64 2.57, Au52 2.58", "Cl68": "Au63 2.50, Si65 2.71"}, "bader_charges_e": {"Au63": 0.11, "Au64": -0.02, "Si65": 2.31, "Cl68": -0.52, "sum over the atoms from the gas": 0.09}, "work_function_eV": 5.49, "dipole_e_Å": -0.14, "other_bonds_since_the_reactants": "Au49–Si65, Au52–Si65, Au52–H67 and Au64–H66 formed"}, {"state": "the path's end", "is": "a minimum", "energy_eV": -0.17, "lengths_Å": {"Si65–Cl68": 6.05, "Si65–Au64": 3.86, "Cl68–Au63": 2.64}, "stiff_vibrations_per_cm": [2211, 2226], "bonded_neighbours_Å": {"Au63": "Cl68 2.64, Au51 2.80, Au52 2.80, Au35 2.81, Au62 2.93, Au46 2.93, Au47 2.93, Au64 2.94", "Au64": "9 Au at 2.87 to 2.97", "Si65": "H66 1.48, H67 1.48, Cl69 2.08, Au49 2.36", "Cl68": "Au59 2.63, Au63 2.64, Au58 2.64"}, "bader_charges_e": {"Au63": 0.08, "Au64": -0.01, "Si65": 2.59, "Cl68": -0.43, "sum over the atoms from the gas": 0.05}, "work_function_eV": 5.4, "dipole_e_Å": -0.08, "other_bonds_since_the_reactants": "Au49–Si65, Au58–Cl68 and Au59–Cl68 formed"}]}, "structures": {"about": "Positions in Å of the reacting groups and the atoms that hold them, with the vacuum along +z. The slab is periodic in its plane, so two bonded atoms may be printed a cell apart. The minima and saddles are r²SCAN+rVV10's.", "the path's start": "Au49 -0.01 6.71 13.09; Au52 1.45 4.18 13.10; Au58 -1.46 -0.83 13.11; Au59 -2.92 1.68 13.11; Au63 -0.01 1.67 13.11; Au64 -1.48 4.19 13.10; Si65 0.00 4.68 16.36; H66 -1.24 4.20 15.70; H67 1.22 4.19 15.69; Cl68 0.01 4.05 18.30; Cl69 0.01 6.73 16.31", "the saddle": "Au49 -0.02 6.69 13.26; Au52 1.63 4.17 13.06; Au58 -1.47 -0.85 13.11; Au59 -2.98 1.61 13.08; Au63 -0.01 1.60 13.14; Au64 -1.65 4.18 13.07; Si65 -0.01 4.85 14.93; H66 -1.51 4.27 14.88; H67 1.48 4.28 14.88; Cl68 -0.01 2.21 15.57; Cl69 -0.03 5.77 16.76", "the path's end": "Au49 -0.01 6.69 13.23; Au52 1.49 4.21 13.12; Au58 -1.46 -1.00 13.09; Au59 -3.06 1.76 13.10; Au63 0.14 1.75 13.09; Au64 -1.48 4.21 13.06; Si65 -0.04 6.75 15.59; H66 -0.80 5.62 16.16; H67 1.32 6.78 16.17; Cl68 -1.47 0.85 14.98; Cl69 -0.99 8.48 16.25"}, "notes_on_the_results": {"doubts": ["Another proposed path, which might be lower, came to nothing in DFT. It reacted in another way first."]}, "run_times": ["search for the step's paths with the learned potential PET-MAD and D3(BJ) (69 atoms): 3,362 s on 16 vCPUs (AMD EPYC).", "first guesses at the step's saddles with the learned potential PET-MAD and D3(BJ) (69 atoms): 118 s on 16 vCPUs (Intel Xeon).", "searches for saddles and their ends with a learned potential, and not DFT, 2 runs (69 atoms): 31 to 98 s each on one shared H100.", "relaxations with a learned potential, and not DFT, 2 runs (69 atoms): 16 to 35 s each on one shared H100.", "checks of the proposed structures with the learned potential PET-MAD and D3(BJ), 2 runs (69 atoms): 18 s each on 8 vCPUs (AMD EPYC).", "r²SCAN+rVV10 relaxation in our DFT code, with the learned potential PET-MAD choosing the steps, 9 runs (64 to 69 atoms): 105 to 749 s each on 16 vCPUs (AMD EPYC, Intel Xeon).", "r²SCAN+rVV10 single point in our DFT code, with a search for lower electronic states, 12 runs (64 to 69 atoms): 536 to 1,844 s each on 16 vCPUs (AMD EPYC, AMD EPYC 9755, Intel Xeon, Intel Xeon 6975P-C).", "r²SCAN+rVV10 relaxation of a molecule in our DFT code, with the learned potential PET-MAD choosing the steps (5 atoms): 16 s on 8 vCPUs (AMD EPYC).", "r²SCAN+rVV10 single point of a molecule in our DFT code, with a search for lower electronic states (5 atoms): 19 s on 8 vCPUs (AMD EPYC).", "r²SCAN+rVV10 search for saddles and their ends in our DFT code, with the learned potential PET-MAD choosing the steps (69 atoms): 8,939 s on 16 vCPUs (AMD EPYC).", "search for the lowest product with the learned potential PET-MAD and D3(BJ) (69 atoms): 301 s on 16 vCPUs (AMD EPYC).", "rev-vdW-DF2 single point of a molecule in our DFT code, with a search for lower electronic states (5 atoms): 14 s on 8 vCPUs (AMD EPYC).", "RPBE single point of a molecule in our DFT code, with a search for lower electronic states (5 atoms): 9 s on 8 vCPUs (AMD EPYC).", "rev-vdW-DF2 single point in our DFT code, with a search for lower electronic states (64 atoms): 309 s on 16 vCPUs (AMD EPYC).", "RPBE single point in our DFT code, with a search for lower electronic states (64 atoms): 490 s on 16 vCPUs (AMD EPYC).", "rev-vdW-DF2 single points on 3 structures in our DFT code, with a search for lower electronic states (69 atoms): 5,058 s on 16 vCPUs (Intel Xeon Platinum 8259CL).", "RPBE single points on 3 structures in our DFT code, with a search for lower electronic states (69 atoms): 1,815 s on 16 vCPUs (AMD EPYC 9755).", "r²SCAN+rVV10 force constants by finite differences in our DFT code, 4 runs (64 to 69 atoms): 879 to 4,927 s each on 16 vCPUs (AMD EPYC 9755, Intel Xeon, Intel Xeon 6975P-C, Intel Xeon Platinum 8488C).", "r²SCAN+rVV10 force constants by finite differences in our DFT code (5 atoms): 112 s on 8 vCPUs (AMD EPYC)."]}